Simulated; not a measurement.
{"formula": "NiPtNbO6", "space_group": "P4_2nm", "property": "magnetocrystalline anisotropy and orbital moments", "method": {"name": "r²SCAN with spin–orbit coupling, by second variation with a local stand-in for r²SCAN's exchange–correlation kernel in the spins' response", "program": "dft", "known_error": "On 20 ferromagnetic metals in our tests, given their measured structures and orders, it had the measured easy direction for 15 and the anisotropy constant within a factor of two for 10, but another order can reverse its sign."}, "notes": ["These values belong to the calculated collinear order, which may well not be the real one, and another order would have others.", "The finest k-mesh has 1,728 points, with 115 empty bands and a smearing of 0.1 eV.", "An element's sites are numbered as they come in the structure.", "The remaining notes are on the crystal's structure and ground state.", "r²SCAN+U can choose the wrong magnetic order, or give one to a crystal that really has none."], "caution": "The crystal's structure or ground state is in some doubt; see the notes after the results.", "values": {"anisotropy_constant_MJ_per_m3": null}, "structure": {"cell": {"a": 4.657, "c": 9.166}, "sites": [["Ni", "2a", 0, 0, 0], ["Pt", "2a", 0, 0, 0.3338], ["Nb", "2a", 0, 0, 0.673], ["O", "4c", 0.1902, 0.1902, 0.5024], ["O", "4c", 0.1948, 0.1948, 0.1706], ["O", "4c", 0.2038, 0.2038, 0.8273]], "relaxed_in": "r²SCAN+U (U = 2.4 eV on Ni)", "starting_structure": "a calculated one from the Alexandria database"}, "ground_state": {"method": "r²SCAN+U", "program": "dft", "energy_above_hull_meV_per_atom": 61, "magnetic_order": "ferromagnetic", "kind_of_order_is_decided_in_this_method": false}, "notes_on_the_results": {"notes": ["None of the figures below is given as a value, since it is an oxide or a halide that comes out as a metal, which is often false and then spoils the anisotropy.", "Spin–orbit coupling is added to the collinear state by second variation. In r²SCAN the spin moments within atomic spheres are Ni 1.71, Pt 0.19, O1 0.11, O2 0.16, O3 0.10 μB. This calculation leaves out the U, so its moments and gap differ from the ground state's. The net spin moment gives μ₀M = 0.32 T.", "The spins come out lying in the plane at right angles to c. Along c they cost 1.68 meV per magnetic atom more, so K = −2.71 MJ/m³, to within about 0.48 from the k-points and their smearing.", "Orbital moments within atomic spheres, in second variation, with the spins along c and then along a, and positive where parallel to the atom's spin: Ni 0.107 and 0.094; Pt 0.076 and 0.032; O1 0.008 and 0.005; O2 0.009 and 0.002; O3 0.007 and 0.005 μB.", "The remaining notes are on the crystal's structure and ground state.", "The magnetic order is undecided, since the lowest states are too close to rank with confidence.", "The crystal comes out as a metal with its U, which suits insulators: a U favours moments, and an order of charges or orbitals that would open a gap can be missed.", "Spin–orbit coupling takes the ground state's density of states at the Fermi level from 0.30 to 0.43 per eV per atom."]}, "run_times": {"this_property": ["r²SCAN single point with force-theorem magnetic anisotropy, 2 runs (18 atoms, 216 k-points, spin-polarised): 81 s and 3.1 min (1,728-point k-mesh for the non-self-consistent bands) on 16 vCPUs (AMD EPYC).", "pymatgen, Ewald sums of magnetic dipoles: 2 s on 4 vCPUs (AMD EPYC).", "Together these used 71 vCPU-minutes."]}}